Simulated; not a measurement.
{"formula": "V2GaC", "space_group": "P6_3/mmc", "property": "phonon spectrum", "method": {"name": "harmonic phonons by finite displacements in r²SCAN", "program": "The DFT code for the forces and phonopy 4.13 for the interpolation, with our own scripts for the force constants and sums", "known_error": "In our tests on crystals that r²SCAN makes metals without moments, the entropy at 298 K was typically 2% from the measured one and at worst 13% too low (13 crystals), the highest optical frequency at Γ, without any longitudinal shift, typically 4% and at worst 14% (14), and the zone's boundary wasn't tested."}, "notes": ["The force constants are from frozen waves at 8 distinct wavevectors, on a superlattice that is at least 10 Å across.", "The electrons are smeared by 0.15 eV, which weakens any anomaly that comes from the Fermi surface.", "The sums over the modes are given whether or not the crystal survives to each temperature, and leave out anharmonicity, thermal expansion and the electrons' part.", "The k-points can move a metal's low modes far: in our tests a denser mesh raised one by half in one metal, and made a large imaginary one real in another.", "An instability that the Fermi surface causes between the calculated wavevectors could be missed, as could a weak one to a uniform strain.", "The Debye temperature is that of a Debye spectrum with the same mean frequency, and can lie far from the usual one, which rests on the sound waves.", "The dispersion's lines are in the reciprocal axes of the conventional cell, and run from Γ up to the wave that doubles the primitive cell. A point with * is interpolated, which is least sure for the lowest branches, and can make a real mode imaginary."], "structure": {"cell": {"a": 2.917, "c": 12.777}, "sites": [["V", "4f", "1/3", "2/3", 0.586], ["Ga", "2c", "1/3", "2/3", 0.25], ["C", "2a", 0, 0, 0]], "relaxed_in": "r²SCAN", "starting_structure": "a calculated one from the Materials Project"}, "values": {"has_imaginary_modes": false, "highest_frequency_cm-1": 715, "optical_frequencies_at_gamma_cm-1": [100, 100, 110, 110, 131, 131, 168, 186, 249, 249, 260, 260, 268, 362, 366, 655, 657, 698, 698, 699, 699], "frequencies_at_zone_boundary_cm-1": {"A": [61, 61, 61, 61, 92, 92, 126, 126, 126, 126, 242, 242, 254, 254, 254, 254, 364, 364, 656, 656, 698, 698, 698, 698], "M": [101, 102, 156, 160, 183, 196, 244, 249, 251, 253, 266, 279, 283, 284, 322, 327, 368, 372, 641, 641, 689, 693, 711, 715], "L": [102, 102, 158, 158, 190, 190, 246, 246, 252, 252, 272, 272, 283, 283, 324, 324, 370, 370, 641, 641, 691, 691, 713, 713]}, "dispersion_cm-1": {"(ζ, 0, 0)": {"ζ = 0": [0, 0, 0, 100, 100, 110, 110, 131, 131, 168, 186, 249, 249, 260, 260, 268, 362, 366, 655, 657, 698, 698, 698, 698], "ζ = 1/8*": [67, 78, 95, 101, 103, 137, 140, 143, 168, 180, 208, 240, 256, 263, 264, 286, 359, 363, 656, 658, 692, 693, 694, 694], "ζ = 1/4*": [97, 106, 106, 142, 149, 172, 183, 185, 214, 223, 246, 264, 265, 268, 291, 306, 354, 356, 654, 656, 684, 686, 694, 694], "ζ = 3/8*": [102, 104, 138, 158, 180, 193, 224, 225, 241, 249, 263, 264, 279, 294, 320, 322, 359, 360, 646, 647, 685, 689, 704, 706], "ζ = 1/2": [101, 102, 156, 160, 183, 196, 244, 249, 251, 253, 266, 279, 283, 284, 322, 327, 368, 372, 641, 641, 689, 693, 711, 715]}, "(ζ, ζ, 0)": {"ζ = 0": [0, 0, 0, 100, 100, 110, 110, 131, 131, 168, 186, 249, 249, 260, 260, 268, 362, 366, 655, 657, 698, 698, 698, 698], "ζ = 1/6": [101, 112, 121, 147, 164, 175, 208, 213, 222, 224, 255, 272, 276, 280, 295, 309, 351, 351, 652, 655, 686, 688, 693, 694], "ζ = 1/4*": [122, 127, 152, 155, 188, 190, 245, 252, 263, 266, 267, 283, 307, 309, 312, 320, 346, 346, 649, 652, 692, 694, 702, 704], "ζ = 1/3": [142, 142, 151, 152, 192, 192, 268, 270, 273, 273, 278, 278, 320, 320, 323, 323, 333, 343, 650, 653, 700, 700, 703, 703], "ζ = 1/2": [101, 102, 156, 160, 183, 196, 244, 249, 251, 253, 266, 279, 283, 284, 322, 327, 368, 372, 641, 641, 689, 693, 711, 715]}, "(0, 0, ζ)": {"ζ = 0": [0, 0, 0, 100, 100, 110, 110, 131, 131, 168, 186, 249, 249, 260, 260, 268, 362, 366, 655, 657, 698, 698, 698, 698], "ζ = 1/8*": [16, 16, 23, 95, 95, 114, 114, 131, 131, 155, 198, 249, 249, 260, 260, 266, 362, 366, 656, 657, 698, 698, 698, 698], "ζ = 1/4*": [31, 31, 46, 85, 85, 119, 119, 130, 130, 135, 214, 250, 250, 258, 258, 261, 362, 366, 656, 657, 698, 698, 698, 698], "ζ = 3/8*": [46, 46, 69, 74, 74, 114, 123, 123, 129, 129, 229, 252, 252, 253, 257, 257, 363, 365, 656, 656, 698, 698, 698, 698], "ζ = 1/2": [61, 61, 61, 61, 92, 92, 126, 126, 126, 126, 242, 242, 254, 254, 254, 254, 364, 364, 656, 656, 698, 698, 698, 698]}}, "density_of_states": {"bin_width_cm-1": 40, "percent_of_modes": [0, 1, 8, 10, 9, 7, 18, 10, 10, 2, 0, 0, 0, 0, 0, 0, 8, 17]}, "mean_frequency_cm-1": 344, "mean_frequency_by_element_cm-1": {"V": 286, "Ga": 156, "C": 645}, "debye_temperature_of_the_mean_frequency_K": 659, "widest_gap_cm-1": 269, "branch_groups": [{"branches": 16, "range_cm-1": [0, 327], "kinetic_energy_percent": {"V": 60, "Ga": 37}}, {"branches": 2, "range_cm-1": [333, 372], "kinetic_energy_percent": {"V": 97}}, {"branches": 2, "range_cm-1": [641, 659], "kinetic_energy_percent": {"C": 90, "V": 10}}, {"branches": 4, "range_cm-1": [683, 715], "kinetic_energy_percent": {"C": 93}}], "zero_point_energy_meV_per_atom": 63.9, "vibrational_free_energy_meV_per_atom": {"50 K": 64, "100 K": 62, "200 K": 53, "298 K": 36, "600 K": -52, "1000 K": -225}, "vibrational_entropy_J_per_K_mol_atoms": {"50 K": 0.9, "100 K": 4.5, "200 K": 13.0, "298 K": 20.1, "600 K": 35.2, "1000 K": 47.4}, "isochoric_heat_capacity_J_per_K_mol_atoms": {"50 K": 2.5, "100 K": 8.5, "200 K": 15.9, "298 K": 19.4, "600 K": 23.2, "1000 K": 24.3}, "isochoric_specific_heat_at_298_K_J_per_g_K": 0.424, "mean_on_site_force_constant_N_per_m": {"V": 276, "Ga": 112, "C": 306}, "rms_displacement_along_one_axis_at_298_K_Å": {"V": 0.054, "Ga": 0.077, "C": 0.06}, "rms_displacement_along_one_axis_at_0_K_Å": {"V": 0.036, "Ga": 0.041, "C": 0.049}, "rms_displacement_by_axis_at_298_K_Å": {"V": {"c": 0.053, "perpendicular to c": 0.054}, "Ga": {"c": 0.058, "perpendicular to c": 0.085}, "C": {"c": 0.065, "perpendicular to c": 0.058}}}, "ground_state": {"method": "r²SCAN", "program": "dft", "energy_above_hull_meV_per_atom": 0, "magnetic_order": "none"}, "notes_on_the_results": {"notes": ["The zone's boundary is listed only where a wave doubles the cell. The softest mode there has 50% of its kinetic energy on V and 45% on Ga, and moves the atoms mostly perpendicular to c. Ga moves furthest."]}, "run_times": {"this_property": ["r²SCAN single point (8 atoms, 1,200 k-points): 14 s on 4 vCPUs (Intel Xeon).", "r²SCAN single point, 30 runs: from 30 s (8 atoms, 1,200 k-points) to 14 min (48 atoms, 200 k-points) on 16 vCPUs, summing to 1.8 h.", "phonopy, phonon spectrum and thermal properties from given force constants (8 atoms): 2 s on 4 vCPUs (Intel Xeon).", "phonopy, phonon density of states from given force constants (8 atoms): 2 s on 4 vCPUs (Intel Xeon).", "phonopy, phonon dispersion from given force constants (8 atoms): 2 s on 4 vCPUs (Intel Xeon).", "Together these used 29 vCPU-hours."]}}